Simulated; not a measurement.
{"formula": "Sr3CuRhO6", "space_group": "C2/c", "property": "surface energy and band edges", "of": {"face": "(1 1 -1)", "termination": "Sr, with Sr at 0.15 Å and 2 O at 0.33 Å beneath it as cut"}, "method": {"name": "r²SCAN on a slab, with HSE06 for the band edges that are marked so", "program": "dft", "known_error": "Magnets with a gap are untested, and on ten faces of other crystals ionisation energies were on average 0.8 eV too low in r²SCAN and 0.4 eV off in HSE06, and up to 1.7 and 1.1 too low."}, "notes": ["The slab was started in the crystal's magnetic order, and no other was tried at the face.", "The moments are sizes, for each element's outermost atoms, however deep those lie. Each is within a sphere whose radius is about 0.4 of its atom's shortest bond, so a change in that bond at the face changes the value by that alone.", "The cut breaks 25.6 Sr–O (2.49 to 2.77 Å) bonds per nm², for the two new faces together.", "The slab's atoms weren't shaken in DFT, so any distortion that orders the orbitals at the face may have been missed. In our tests with a U on six faces whose ions have a choice of orbitals, shaking lowered two surface energies, by 12 and 23%.", "The slab is bare and stoichiometric. A learned potential (PET-OMat) chose its cut and starting positions, from which r²SCAN relaxed it, with its middle held. A reconstruction may have been missed.", "The remaining notes are on the crystal's structure and ground state.", "r²SCAN can choose the wrong magnetic order, or give one to a crystal that really has none."], "caution": "The crystal's structure or ground state is in some doubt; see the notes after the results.", "structure": {"cell": {"a": 9.214, "b": 9.7, "c": 6.709, "beta": 91.97}, "sites": [["Sr", "4e", 0, 0.1044, 0.25], ["Sr", "8f", 0.1869, 0.4249, 0.3759], ["Cu", "4e", 0, 0.6907, 0.25], ["Rh", "4c", 0.25, 0.25, 0], ["O", "8f", 0.0574, 0.3403, 0.0355], ["O", "8f", 0.1447, 0.0766, 0.9295], ["O", "8f", 0.211, 0.3167, 0.7139]], "relaxed_in": "r²SCAN", "starting_structure": "a calculated one from the Materials Project", "slab": {"atoms": 110, "thickness_A": 24.0, "surface_cell": {"a": 6.69, "b": 9.36, "gamma": 93.1}}}, "values": {"surface_energy_J_per_m2": 1.03, "ionisation_energy_eV": 2.66, "electron_affinity_eV": 2.46, "ionisation_energy_hse06_eV": 3.7, "electron_affinity_hse06_eV": 2.18, "gap_at_face_eV": 0.2, "tensile_surface_stress_averaged_over_directions_N_per_m": 1.0, "outer_atoms_move_out_from_slab_middle_A": {"Sr": -0.24}, "moment_within_spheres_of_topmost_atoms_μB": {"Cu": 0.54, "Rh": 0.47}, "their_moment_within_spheres_in_the_crystal_μB": {"Cu": 0.59, "Rh": 0.49}}, "ground_state": {"method": "r²SCAN", "program": "dft", "energy_above_hull_meV_per_atom": 0, "magnetic_order": "ferrimagnetic"}, "notes_on_the_results": {"notes": ["The remaining notes are on the crystal's structure and ground state.", "Without a U, the gap in r²SCAN of a compound with moments on an open d shell can be several times too narrow.", "The ground state leaves out spin–orbit coupling, which is strong on Rh, and can change or remove the moments, and with them the order and any gap."]}, "run_times": {"this_property": ["The learned potential PET-OMat, first guess at the structure, which DFT may not use (22 atoms): 7 s on 4 vCPUs (Intel Xeon).", "The learned potential PET-OMat, screening and relaxations of candidate slabs, 3 runs (at most 96 atoms): from 49 s (1 face) to 5.3 min (15 faces) on 16 vCPUs, summing to 8.1 min.", "r²SCAN relaxation in a fixed cell, 7 runs (spin-polarised, cell with vacuum): from 2.5 min (66 atoms, 12 k-points, 5 steps) to 4.6 min (110 atoms, 12 k-points, 4 steps) on 16 vCPUs, summing to 26 min.", "r²SCAN single point, 14 runs (spin-polarised): from 31 s (22 atoms, 120 k-points) to 8.4 min (44 atoms, 81 k-points, cell with vacuum) on 16 vCPUs, summing to 38 min.", "r²SCAN single point with band energies, 4 runs (spin-polarised): from 17 s (22 atoms, 75 k-points, bands at 1 k-point) to 13 min (66 atoms, 81 k-points, bands at 20 k-points, cell with vacuum) on 16 vCPUs (Intel Xeon), summing to 26 min.", "r²SCAN single point with band energies (22 atoms, 3×3×3 k-mesh, bands at 1 k-point, spin-polarised): 18 s on 4 vCPUs (Intel Xeon).", "HSE06 single point with band energies (22 atoms, 3×3×3 k-mesh, bands at 5 k-points, spin-polarised): 82 s on 16 vCPUs (AMD EPYC).", "HSE06 single point, 3 runs (spin-polarised, cell with vacuum): from 10 min (66 atoms, 6 k-points) to 16 min (44 atoms, 9 k-points) on 16 vCPUs (Intel Xeon), summing to 42 min.", "Together these used 38 vCPU-hours.", "These runs were for 3 cuts of its faces together."]}}